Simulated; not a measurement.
{"formula": "Ba3Y2O5Br2", "space_group": "I4/mmm", "property": "electric field gradients and quadrupole couplings", "method": {"name": "r²SCAN", "program": "dft", "known_error": "In our tests on 74 crystals, 83 quadrupole couplings of various elements lay typically 10% from the measured ones, and within 25% four times in five, though small ones can be far off."}, "notes": ["The gradients are for atoms at rest. Vzz is the tensor's principal value of largest size. A coupling is the size of eQVzz/h, for the isotope's tabulated quadrupole moment Q (Stone, IAEA, INDC(NDS)-0833, 2021). A site's number counts its element's sites in the structure's order.", "The remaining notes are on the crystal's structure and ground state.", "The gap in r²SCAN is typically 20 to 30% too narrow, by our tests."], "values": {"sites": {"Ba1": {"Vzz_1e21_V_per_m2": 1.49, "asymmetry": 0.0, "isotope": "137Ba", "quadrupole_coupling_size_MHz": 8.52, "highest_NQR_line_MHz": 4.26}, "Ba2": {"Vzz_1e21_V_per_m2": 1.8, "asymmetry": 0.0, "isotope": "137Ba", "quadrupole_coupling_size_MHz": 10.3, "highest_NQR_line_MHz": 5.14}, "Y": {"Vzz_1e21_V_per_m2": 12.2, "asymmetry": 0.0}, "O1": {"Vzz_1e21_V_per_m2": -3.62, "asymmetry": 0.0, "isotope": "17O", "quadrupole_coupling_size_MHz": 2.24, "highest_NQR_line_MHz": 0.673}, "O2": {"Vzz_1e21_V_per_m2": -2.99, "asymmetry": 0.51, "isotope": "17O", "quadrupole_coupling_size_MHz": 1.85, "highest_NQR_line_MHz": 0.53}, "Br": {"Vzz_1e21_V_per_m2": 3.26, "asymmetry": 0.0, "Vzz_axis": "along c (towards a neighbouring Y)", "isotope": "79Br", "quadrupole_coupling_size_MHz": 24.4, "highest_NQR_line_MHz": 12.2}}}, "structure": {"cell": {"a": 4.443, "c": 25.82}, "sites": [["Ba", "2a", 0, 0, 0], ["Ba", "4e", 0, 0, 0.1554], ["Y", "4e", 0, 0, 0.4177], ["O", "2b", 0, 0, 0.5], ["O", "8g", 0, 0.5, 0.0928], ["Br", "4e", 0, 0, 0.2953]], "relaxed_in": "r²SCAN", "starting_structure": "a calculated one from the Open Quantum Materials Database"}, "ground_state": {"method": "r²SCAN", "program": "dft", "energy_above_hull_meV_per_atom": 10, "magnetic_order": "none"}, "notes_on_the_results": {"notes": ["By Löwdin's projections, Br's p orbital along the axis of Vzz holds 1.79 electrons, and the two across it 1.81 each on average. These counts move charge from anions to cations, so they compare only between sites with like neighbours, and to about 0.03 electron. In our tests an imbalance of under 0.2 electron followed the gradient poorly."]}, "run_times": {"this_property": ["r²SCAN single point with electric field gradients (12 atoms, 144 k-points): 19 s on 4 vCPUs (Intel Xeon).", "r²SCAN single point (12 atoms, 144 k-points): 25 s on 4 vCPUs (Intel Xeon).", "Together these used 2.9 vCPU-minutes."]}}